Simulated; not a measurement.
{"formula": "Y6CoS4", "space_group": "Cmcm", "property": "band gap", "method": {"name": "HSE06, without phonons or spin–orbit coupling", "program": "dft", "known_error": "In our tests HSE06 left no gap in two magnets that are measured to have one of about 1 eV or more."}, "notes": ["The calculation keeps the crystal's symmetry, so it could miss a gap that needs orbitals or charges to order, or atoms to pair.", "The remaining notes are on the crystal's structure and ground state.", "r²SCAN can give a metal moments that are too large, or that the real one lacks, and can choose the wrong order."], "caution": "The crystal's structure or ground state is in some doubt; see the notes after the results.", "values": {"band_gap_eV": 0.0}, "structure": {"cell": {"a": 3.84, "b": 12.886, "c": 20.125}, "sites": [["Y", "4a", 0, 0, 0], ["Y", "4c", 0, 0.1719, 0.25], ["Y", "8f", 0, 0.2723, 0.5898], ["Y", "8f", 0, 0.4433, 0.1668], ["Co", "4c", 0, 0.8333, 0.25], ["S", "8f", 0, 0.0859, 0.1232], ["S", "8f", 0, 0.3598, 0.0384]], "relaxed_in": "r²SCAN", "starting_structure": "a guess, made by putting other elements into another crystal's structure, and relaxing or resizing it with learned potentials"}, "ground_state": {"method": "r²SCAN", "program": "dft", "energy_above_hull_meV_per_atom": 0, "band_gap_eV": 0.0, "magnetic_order": "ferromagnetic", "kind_of_order_is_decided_in_this_method": false}, "notes_on_the_results": {"notes": ["Neither spin has a gap at the Fermi level in HSE06.", "The remaining notes are on the crystal's structure and ground state.", "The magnetic order is undecided, since the lowest states are too close to rank with confidence."]}, "run_times": {"this_property": ["HSE06 single point with band energies, 2 runs (22 atoms, 54 k-points, bands at 12 k-points, spin-polarised): 1.9 to 2.4 min each on 32 vCPUs (AMD EPYC).", "PBEsol+U single point, 2 runs (22 atoms, 12 k-points, spin-polarised): 20 to 24 s each on 4 vCPUs (AMD EPYC).", "PBEsol+U search for the lowest filling of the orbitals (22 atoms, 12 k-points, spin-polarised, light settings): 29 s on 4 vCPUs (AMD EPYC).", "Together these used 2.4 vCPU-hours."]}}